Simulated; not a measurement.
{"formula": "Ru5PdAl6", "space_group": "Immm", "property": "orbital make-up of the electronic states", "method": {"name": "r²SCAN, with Löwdin's projections of the states", "program": "our DFT code", "known_error": "In our tests on 61 crystals, our DFT code and VASP agreed within 0.05 eV on a centre and 1 point on a share nine times in ten, but another choice of orbitals often changes a share by 10 to 60% of itself, and typically moves a centre by 0.1 eV, or by 0.3 for an early metal's d and 0.7 for a metal's p."}, "notes": ["Our DFT code projects the states on free atoms' orbitals, made orthogonal by Löwdin's method, and our own script averages over energy, so counts and shares are approximate.", "A shell's centre is the mean energy of the middle 80% of its filled states, over all its element's atoms, and its marks are the means around their 10% and 90% points. Its count includes its share of the bonds, so a formally empty shell has one too.", "Energies are from the Fermi level, and states are counted down to −12 eV, or −17 for Al 3p. A shell may have gaps between its marks, so its centre is a mean and needn't be a level. Weight in a distant band can pull a mark far out, and the centre too.", "Densities of states are of both spins, and are converged to about 5%, except beside narrow peaks and in dips. Those at the Fermi level are averaged over about 0.1 eV, so beside a steep edge they take in its tail.", "The rest of the states lies in shells that aren't named, such as most elements' outer s, or in no orbital, as between the atoms. Most metals' empty p shells aren't projected on, so their neighbours' counts and shares take in part of that weight."], "structure": {"cell": {"a": 4.225, "b": 5.99, "c": 12.655}, "sites": [["Ru", "2a", 0, 0, 0], ["Ru", "4i", 0, 0, 0.3392], ["Ru", "4j", 0.5, 0, 0.1682], ["Pd", "2d", 0.5, 0, 0.5], ["Al", "4h", 0, 0.2629, 0.5], ["Al", "8l", 0, 0.2434, 0.1706]], "relaxed_in": "r²SCAN", "starting_structure": "a calculated one from the Alexandria database"}, "values": {"filled_shells": {"Ru 4d": {"electrons_per_atom": 7.7, "centre_eV": -2.05, "lower_mark_eV": -4.8, "upper_mark_eV": -0.4}, "Pd 4d": {"electrons_per_atom": 9.3, "centre_eV": -3.84, "lower_mark_eV": -5.7, "upper_mark_eV": -1.8}, "Al 3p": {"electrons_per_atom": 2.0, "centre_eV": -3.74, "lower_mark_eV": -7.1, "upper_mark_eV": -1.0}}, "states_at_the_fermi_level_per_eV_per_atom": 0.61, "mean_states_per_eV_per_atom_in_ranges_from_the_fermi_level": {"−1.5 to 0 eV": 1.1, "−0.3 to 0 eV": 0.89, "0 to 0.3 eV": 0.35, "0 to 1.5 eV": 0.2}, "shares_at_the_fermi_level_percent": {"Ru 4d": 81, "Al 3p": 12, "Pd 4d": 3, "the rest": 5}, "states_at_the_fermi_level_per_eV_per_atom_of_its_element": {"Ru 4d": 1.17, "Pd 4d": 0.21, "Al 3p": 0.14}}, "ground_state": {"method": "r²SCAN", "program": "our DFT code", "energy_above_hull_meV_per_atom": 2, "magnetic_order": "none"}, "notes_on_the_results": {"notes": ["Within 1.5 eV of the Fermi level the density of states, per eV and atom and averaged over about 0.1 eV, is highest (1.56) at −1.10 eV. It stays above half of that from −1.48 to −0.08 eV. Within 1.5 eV of the Fermi level it is lowest (0.12) at +1.35 eV."]}, "run_times": {"this_property": ["Our DFT code, r²SCAN single point with density of states (12 atoms, 9×9×9 k-mesh, 16×16×16 k-mesh for the density of states): 42 s on 16 vCPUs (AMD EPYC)."]}}